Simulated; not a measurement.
{"formula": "Ba4PtO6", "space_group": "R-3c", "property": "barrier to an ion's migration", "of": {"ion": "Ba", "charge": 2, "mechanism": "vacancy", "path": "the easiest"}, "method": {"name": "HSE06 in a supercell, on paths from nudged elastic bands in the learned potential PET-MAD", "program": "The DFT code, with UPET 0.3.1 and ASE 3.30 for the paths", "known_error": "In our tests on 21 barriers of charged defects in insulators, nearly all of them vacancies, HSE06 missed the measured one by 0.16 eV on average and was too low in 17, where r²SCAN missed by 0.13 eV."}, "notes": ["The barrier is the least energy, above the lowest form of one isolated vacancy, at which the hops that were found join into an endless path. The energy to make the vacancy, its binding to other defects, and zero-point motion are left out.", "The supercell has 66 atoms and repeats every 10.2 Å, with the crystal's lattice held. The vacancy is made by removing Ba²⁺, against a uniform background charge, so no polaron goes with it. The lattice is r²SCAN's, and HSE06's own could give another barrier. The potential has no notion of charge, so its own energies may be those of another charge.", "The potential's own figures and the size corrections come from structures that the learned potential PET-MAD relaxed and DFT didn't. The potential was trained on r²SCAN, and has no notion of charge.", "Each energy has its own size correction, for the strain between the defect and its periodic copies, which the potential finds in a cell of 198 atoms. By a sum over point charges, the charge's interaction with its copies makes the barrier too high by about 0.7 eV divided by the static permittivity, which wasn't calculated.", "HSE06 samples the supercell's whole zone with one special k-point.", "An element's sites are numbered in the order in which the structure lists them.", "The search follows a limited number of forms and hops, and can miss a lower path.", "Fixed settings of the search for hops, unless a run says otherwise: BFGS relaxes the defect's forms to 0.015 eV/Å or for 150 steps, whichever comes first. Each hop is first relaxed halfway along, in up to 5 of the roomiest ways past the atoms in between. Only hops that may bear on a barrier, and a few more, get a band, by one of those ways. Another way gets one only if its middle lies below that band's top, so a lower way can be missed. A band starts with 5 to 9 images between its ends, and has springs of 1 eV/Å² and the improved tangent. FIRE moves it to 0.3 eV/Å or for 25 steps, and then, with its top image climbing and looser limits for the others, to 0.04 eV/Å or for 80 steps. A band that passes a resting place is split there. A top image that hasn't settled is then moved on its own, by BFGS. A hop is given up if its ends relax to other places, if over 0.12 eV/Å is left on its top image, or if an atom jumps over 2.2 Å between images. In a larger cell BFGS relaxes each form and saddle to 0.01 eV/Å or for 110 steps, with a saddle kept from moving along its unstable mode, or along its band if none is found. It counts as lost there if its fastest atom's distance to one of its 4 nearest neighbours changes by over 0.3 Å. Any band still running 120 minutes into the search is stopped, and so is any relaxation at 180 minutes.", "Fixed settings of the denser bands in PET-MAD: up to 12 hops that still have no saddle, and may decide the easiest path or the barrier that was asked for, get such bands from two starts, and keep the lower. Those have 7 to 35 images between their ends, whatever number the run has set, and springs of 5 eV/Å². FIRE moves them whole for up to 250 steps, and only then do their top images climb, by BFGS. They are given up 220 minutes into the search, and in this potential the search's other two limits on time are 180 minutes longer than usual.", "Fixed settings of DFT's correction of a hop: it takes up to 10 quasi-Newton steps, which start from the potential's force constants and move no atom over 0.2 Å. They end once the next is predicted to change the energy by under 0.02 eV, or 0.06 after the last that is allowed, and that change is added. A saddle whose first forces reach 0.15 eV/Å (rms) is also tested by a step off it, if any step is left. HSE06 takes its own such steps after the semilocal functional's, from that one's geometry and force constants wherever it has settled the cell.", "The values leave out spin–orbit coupling.", "The remaining notes are on the crystal's structure and ground state.", "In our tests on compounds of Rh, Ir, Pd, Pt or Au with oxygen or a halogen, the gap in r²SCAN was typically 30 to 50% narrower than HSE06's, which may itself be too wide."], "values": {"barrier_eV": 1.19, "path_crosses_the_crystal": "in all three directions", "hops_calculated_in_DFT": [{"between": "Ba1 and Ba2", "length_Å": 3.88, "saddle_above_the_lowest_form_eV": 1.19}], "neighbours_of_the_moving_ion": {"at_the_limiting_saddle": "4 O at 2.42 to 2.78 Å and 2 Pt at 3.23 to 3.60 Å", "nearest_other_atom_there": "O at 3.30 Å", "nearest_O_there_had_they_not_moved": "2.21 to 2.87 Å", "nearest_O_when_it_is_on_its_lattice_site": "8 at 2.73 to 2.87 Å"}, "size_correction_in_the_barrier_eV": -0.08, "by_the_learned_potential_alone": {"barrier_eV": 1.36, "energies_along_the_limiting_hop_without_size_correction_eV": [0.0, 0.22, 0.81, 1.23, 1.3, 1.37, 1.44, 1.15, 0.96], "limiting_hop_bows_by_Å": 0.5}}, "structure": {"cell": {"a": 10.244, "c": 12.706}, "sites": [["Ba", "6a", 0, 0, 0.25], ["Ba", "18e", 0.3689, 0, 0.25], ["Pt", "6b", 0, 0, 0], ["O", "36f", 0.0217, 0.1769, 0.4057]], "relaxed_in": "r²SCAN", "starting_structure": "a measured one from the Crystallography Open Database"}, "ground_state": {"method": "r²SCAN", "program": "dft", "energy_above_hull_meV_per_atom": 0, "magnetic_order": "none"}, "notes_on_the_results": {"notes": ["As the potential relaxes it, without DFT, the vacancy is lowest at Ba1. It is 0.94 eV higher at Ba2.", "For comparison, r²SCAN by the DFT code puts the limiting saddle 1.32 eV above the same form of the vacancy, with the same correction for the cell's size, where HSE06 has 1.19.", "On the vacancy as r²SCAN had relaxed it, HSE06 found forces of 0.20 eV/Å (rms), and took 1 step, which moved atoms by up to 0.04 Å. On the saddle as r²SCAN had relaxed it, HSE06 found forces of 0.20 eV/Å (rms), and took 1 step, which moved atoms by up to 0.06 Å.", "Of 6 candidate hops, the potential has a finished band for 1. The search dropped 1 of the 6 beforehand, for lying over about 5 eV halfway or for sliding to another resting place. Those with no finished band include one from Ba1 to Ba2, of 3.78 Å along a, whose roughly relaxed middle lies at 2.07 eV.", "In the supercell the potential has 1.44 eV for the saddle that limits its own easiest path, and on the same structures, with no atom moved, a second potential, PET-OMat, has 1.59 eV."]}, "run_times": {"this_property": ["HSE06 single point, 6 runs: from 10 s (22 atoms, 2×2×2 k-mesh) to 60 s (65 atoms, 1 k-point, charged cell) on 16 vCPUs (AMD EPYC), summing to 4.0 min.", "r²SCAN single point, 6 runs: from 6 s (22 atoms, 2×2×2 k-mesh) to 28 s (65 atoms, 1 k-point, charged cell) on 4 vCPUs, summing to 2.2 min.", "The learned potential PET-MAD, relaxations and nudged elastic bands for a vacancy's hops, then single points of the smaller cell in PET-OMat (65 atoms, at least 1 path, minima and saddles relaxed again with 197 atoms): 9.2 min on 16 vCPUs (AMD EPYC).", "The learned potential PET-MAD, finite-difference Hessian to precondition DFT's steps, 2 runs (65 atoms): 51 to 59 s each on 4 vCPUs (AMD EPYC).", "Together these used 3.8 vCPU-hours."]}}